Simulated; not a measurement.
{"formula": "Ca2MgAs2", "space_group": "Cmc2_1", "property": "Bader charges", "method": {"name": "r²SCAN+rVV10, with Bader's analysis of the density", "program": "our DFT code", "known_error": "In our tests on over 100 crystals, our DFT code's and VASP's mean charges of an element differed by 0.01 e in the median, and by about 0.3 e at most, in perchlorates, where our DFT code's match a calculation with all the electrons."}, "notes": ["Sites are numbered by element in the order of the structure's list, and are given only where an element's atoms differ by 0.05 e or more.", "A Bader charge is not an oxidation state: in a salt it's usually smaller, and in an alloy it also counts how the atoms share the space.", "Our own script averages the atoms' charges, and gives any maximum of the density on a bond between two like atoms of a non-metal or metalloid to those atoms.", "The remaining notes are on the crystal's structure and ground state.", "The gap in r²SCAN+rVV10 is typically 20 to 30% too narrow, by our tests."], "structure": {"cell": {"a": 4.284, "b": 16.198, "c": 7.205}, "sites": [["Ca", "4a", 0, 0.0345, 0], ["Ca", "4a", 0, 0.2013, 0.3364], ["Mg", "4a", 0, 0.4022, 0.157], ["As", "4a", 0, 0.1767, 0.7513], ["As", "4a", 0, 0.4383, 0.7918]], "relaxed_in": "r²SCAN+rVV10", "starting_structure": "a calculated one, made by putting other elements into a structure from the Materials Project or the Crystallography Open Database and relaxing it with the learned potential PET-OMat"}, "values": {"mean_charges_e": {"Ca": 1.42, "Mg": 1.56, "As": -2.2}, "charges_of_unlike_sites_e": {"Ca1": 1.39, "Ca2": 1.45}, "mean_basin_volumes_Å3": {"Ca": 15.0, "Mg": 6.8, "As": 44.1}}, "ground_state": {"method": "r²SCAN+rVV10", "program": "our DFT code", "energy_above_hull_meV_per_atom": 0, "magnetic_order": "none"}, "run_times": {"this_property": ["Our DFT code, r²SCAN+rVV10 single point with Bader charges (10 atoms, 162 k-points): 32 s on 4 vCPUs (AMD EPYC)."]}}